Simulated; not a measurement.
{"formula": "LaNb3O9", "space_group": "C2/m", "property": "surface energy and band edges", "of": {"face": "(1 1 0)", "terminations": ["2 O (out of NbO2), with O at 0.47 Å, Nb (out of NbO2) at 0.89 Å, LaO at 1.27 Å, NbO2 at 1.71 Å, O at 2.13 Å, NbO2 at 2.54 Å, LaO at 2.99 Å, NbO2 at 3.36 Å, O at 3.79 Å, NbO2 at 4.28 Å and O at 4.69 Å beneath it as cut", "2 O (out of NbO2), with Nb (out of NbO2) at 0.98 Å and O at 1.34 Å beneath it as cut"]}, "method": {"name": "r²SCAN on a slab, with HSE06 for the band edges that are marked so", "program": "dft", "known_error": "In our tests on ten faces, ionisation energies were on average 0.4 eV off in HSE06 and 0.8 in r²SCAN, and up to 1.1 and 1.7 too low (MgO), and seven faces' affinities 0.3 and 0.4 eV off on average, and up to 0.9 and 1.2; the surface energy is untested."}, "notes": ["The cut isn't flat, but goes round some atoms.", "The cut breaks 9.8 Nb–O (1.99 to 2.09 Å) and 8.4 La–O (2.65 to 2.77 Å) bonds per nm², for the two new faces together.", "The slab's two sides differ, so its energy and stress are their means, and any pair of numbers is in the order of the terminations.", "The slab is bare and stoichiometric. A learned potential (PET-OMat) chose its cut and starting positions, from which r²SCAN relaxed it, with its middle held. A reconstruction may have been missed.", "The remaining notes are on the crystal's structure and ground state.", "The gap in r²SCAN is typically 20 to 30% too narrow, by our tests."], "caution": "Some of these results are doubtful; see the notes after them.", "structure": {"cell": {"a": 16.696, "b": 5.537, "c": 9.747, "beta": 125.32}, "sites": [["La", "4i", 0.1695, 0, 0.0001], ["Nb", "4i", 0.0885, 0, 0.2489], ["Nb", "4i", 0.2412, 0, 0.7294], ["Nb", "4i", 0.4287, 0, 0.2601], ["O", "2a", 0, 0, 0], ["O", "2d", 0, 0.5, 0.5], ["O", "4i", 0.166, 0, 0.4947], ["O", "4i", 0.324, 0, 0.0041], ["O", "8j", 0.0093, 0.2386, 0.7679], ["O", "8j", 0.1641, 0.2432, 0.2298], ["O", "8j", 0.1734, 0.2488, 0.768]], "relaxed_in": "r²SCAN", "starting_structure": "a calculated one from the Materials Project", "slab": {"atoms": 104, "thickness_A": 20.5, "surface_cell": {"a": 8.79, "b": 8.85, "gamma": 112.9}}}, "values": {"mean_surface_energy_J_per_m2": 0.99, "ionisation_energy_eV": [6.95, 8.45], "electron_affinity_eV": [4.63, 6.13], "ionisation_energy_hse06_eV": [7.7, 9.21], "electron_affinity_hse06_eV": [4.46, 5.97], "mean_tensile_surface_stress_averaged_over_directions_N_per_m": 0.2, "outer_atoms_move_out_from_slab_middle_A": [{"O": {"least": -0.39, "greatest": -0.22}}, {"O": {"least": 0.04, "greatest": 0.25}}]}, "ground_state": {"method": "r²SCAN", "program": "dft", "energy_above_hull_meV_per_atom": 26, "magnetic_order": "none"}, "notes_on_the_results": {"notes": ["Relaxing moves O atoms by up to 1.4 Å, so the values are of a face that has rearranged, and may no longer end as it was cut.", "The surface energy isn't converged with thickness: a thinner slab gives 1.07 J/m².", "The remaining notes are on the crystal's structure and ground state.", "The crystal lies 26 meV per atom above another structure of this formula, one from Alexandria in space group P2_1/m."]}, "run_times": {"this_property": ["The learned potential PET-OMat, first guess at the structure, which DFT may not use (26 atoms): 12 s on 4 vCPUs (AMD EPYC).", "The learned potential PET-OMat, screening and relaxations of candidate slabs, 4 runs (at most 128 atoms): from 2.5 min (1 face) to 17 min (16 faces) on 16 vCPUs (AMD EPYC), summing to 26 min.", "r²SCAN relaxation in a fixed cell, 3 runs (4 k-points, cell with vacuum): from 64 s (78 atoms, 14 steps) to 2.6 min (104 atoms, 10 steps) on 16 vCPUs, summing to 5.4 min.", "r²SCAN single point, 5 runs: from 13 s (26 atoms, 45 k-points) to 92 s (104 atoms, 6 k-points, cell with vacuum) on 4 vCPUs, summing to 3.9 min.", "r²SCAN single point (78 atoms, 9 k-points, cell with vacuum): 2.0 min on 16 vCPUs (Intel Xeon).", "r²SCAN relaxation in a fixed cell, 4 runs (4 k-points, cell with vacuum): from 2.2 min (104 atoms, 8 steps) to 5.7 min (156 atoms, 15 steps) on 16 vCPUs (Intel Xeon), summing to 13 min.", "r²SCAN single point, 6 runs (cell with vacuum): from 36 s (78 atoms, 4 k-points) to 2.4 min (130 atoms, 9 k-points) on 16 vCPUs (Intel Xeon), summing to 8.9 min.", "r²SCAN single point with band energies, 3 runs (cell with vacuum): from 3.5 min (104 atoms, 9 k-points, bands at 20 k-points) to 5.7 min (130 atoms, 9 k-points, bands at 20 k-points) on 16 vCPUs (Intel Xeon), summing to 15 min.", "r²SCAN single point with band energies, 2 runs (26 atoms, bands at 1 k-point): 20 s (36 k-points) and 20 s (30 k-points) on 4 vCPUs (Intel Xeon).", "HSE06 single point with band energies (26 atoms, 36 k-points, bands at 4 k-points): 97 s on 16 vCPUs (Intel Xeon).", "HSE06 single point (78 atoms, 4 k-points, cell with vacuum): 95 s on 16 vCPUs (AMD EPYC).", "Together these used 20 vCPU-hours.", "These runs were for 4 cuts of its faces together."]}}